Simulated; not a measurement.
{"property": "core-level binding energies and their shifts (XPS)", "molecule": "butanal", "molecule_name": "butanal", "structure_from": "One conformer of a single free molecule, which r²SCAN+rVV10 in our DFT code relaxed from the learned potential OrbMol's. Some such vapours are largely dimers, and some of these compounds may never have been made.", "series": ["Core levels of aldehydes and ketones, as free molecules, changing the groups on the carbonyl"], "definition": "A binding energy is the energy that takes one electron out of that atom's core shell, with the other electrons relaxed and the nuclei held, as in the main line of an X-ray photoelectron spectrum (XPS). It counts from the vacuum level. A shift is this line less the other, so that a positive one is a higher binding energy. Its initial-state part is the change in the depth of the shell's Kohn–Sham level without a hole, and its final-state part is the rest, which is negative where the hole is better screened. Satellites, multiplets and vibrations are left out.", "method": "Plane-wave PAW DFT in VASP 6.6.1, in r²SCAN, HSE06, RPBE and PBEsol, all on that one structure, with a cutoff of 450 eV, real-space projectors, Gaussian smearing of 0.05 eV and a cube 16 Å wide, with the Coulomb kernel cut off. The PAW files are C, O and H. Each energy is the difference of two self-consistent total energies, with and without the hole (ΔSCF). The hole is spherical and has no spin, and the rest of the core is frozen. The runs have no spin. The electron leaves the molecule. With a hole the bands' fillings are held, with few or no empty bands, so VASP's warnings of too few bands and of their order are expected. The energy is minimised until a step gains under 3 meV, or for at most 40 steps (twice, if those still gain over 30), in PBEsol from the ground state's orbitals, and then in each other functional from the last one's. That aims at the state which grows out of the ground state, though where the hole pulls an empty level down, electrons can drift into it. Charges are Bader's, from critic2, and count the hole's own. They're only a rough guide to a shift, since a hole makes its atom's basin swell, and the border between two atoms of one element moves easily.", "scale": "The calculation gives only differences, so each functional is made to match one measured line of each element, which no shift depends on: C 1s at 290.84 eV in CH4 gas (as given by Wang and Chong, 2025); O 1s at 539.9 eV in H2O gas (as given by Ozaki et al., 2016).", "known_errors": "Our lab check was on free molecules. r²SCAN missed 90 measured shifts between two gases or two atoms of one by 0.14 eV on average, or 7% of their mean size (HSE06 by 0.16 eV, RPBE by 0.21 eV and PBEsol by 0.17 eV), and by 0.8 at most, and had the right sign in 86 of the 86 of 0.2 eV or more. That met our own marks. On the molecules by which we chose the PAW files, r²SCAN's shifts differed on average from those of all-electron PySCF, whose whole core relaxes, by 0.05 eV for C (1%; 10 molecules; 0.03 eV in the final-state part alone) and 0.03 eV for O (2%; 8 molecules; 0.05 eV in the final-state part alone). A line also depends on its structure: bonds 0.02 Å shorter moved one molecule's Hf 4f by 0.22 eV.", "second_code": "PySCF repeated the shifts on the same structures, also with a spherical hole that has no spin, but always in the line's own shell, and with the whole core relaxed. Its r²SCAN has all electrons, scalar relativity (X2C), and Dyall's triple-zeta basis, with its core functions on the hole's atom. That missed 84 of our check's measured shifts by 0.14 eV on average, or 7%, where VASP's r²SCAN missed them by 0.13. Its CCSD(T) correlates the valence of a Hartree–Fock state, in which our own script holds the hole as a fixed potential. It has no relativity, and def2-TZVP, which is uncontracted on the hole's atom. That missed 59 of our check's measured shifts by 0.07 eV on average, or 3%, where VASP's r²SCAN missed them by 0.10.", "lines": [{"line": "C 1s", "atom": "C1", "which_is": "C bonded to 3 H and C", "atoms_like_it_with_itself": 1, "bond_lengths_ang": {"H": [1.09, 1.09, 1.09], "C": [1.52]}, "binding_energy_eV": {"r²SCAN": 290.79, "HSE06": 290.8, "RPBE": 290.75, "PBEsol": 290.82}, "shifts": [{"from": "free CH4's C bonded to 4 H", "eV": {"r²SCAN": -0.05, "HSE06": -0.04, "RPBE": -0.09, "PBEsol": -0.02}, "initial-state_part_in_r²SCAN_eV": 0.44, "final-state_part_in_r²SCAN_eV": -0.49}], "that_shift_in_PySCF": {"eV": {"r²SCAN": -0.06, "CCSD(T)": -0.07}}, "in_r²SCAN": {"bader_charge_without_and_with_the_hole_e": [0.0, -1.11]}}, {"line": "C 1s", "atom": "C2", "which_is": "C bonded to 2 H and 2 C", "atoms_like_it_with_itself": 1, "bond_lengths_ang": {"H": [1.09, 1.09], "C": [1.52, 1.52]}, "binding_energy_eV": {"r²SCAN": 290.87, "HSE06": 290.89, "RPBE": 290.82, "PBEsol": 290.93}, "shifts": [{"from": "free CH4's C bonded to 4 H", "eV": {"r²SCAN": 0.03, "HSE06": 0.05, "RPBE": -0.02, "PBEsol": 0.09}, "initial-state_part_in_r²SCAN_eV": 0.7, "final-state_part_in_r²SCAN_eV": -0.67}], "that_shift_in_PySCF": {"eV": {"r²SCAN": 0.02, "CCSD(T)": -0.03}}, "in_r²SCAN": {"bader_charge_without_and_with_the_hole_e": [0.07, -1.1]}}, {"line": "C 1s", "atom": "C3", "which_is": "C bonded to 2 H and 2 C", "atoms_like_it_with_itself": 1, "bond_lengths_ang": {"H": [1.1, 1.1], "C": [1.5, 1.52]}, "binding_energy_eV": {"r²SCAN": 291.14, "HSE06": 291.18, "RPBE": 291.07, "PBEsol": 291.19}, "shifts": [{"from": "free CH4's C bonded to 4 H", "eV": {"r²SCAN": 0.3, "HSE06": 0.34, "RPBE": 0.23, "PBEsol": 0.35}, "initial-state_part_in_r²SCAN_eV": 1.04, "final-state_part_in_r²SCAN_eV": -0.74}], "that_shift_in_PySCF": {"eV": {"r²SCAN": 0.29, "CCSD(T)": 0.25}}, "in_r²SCAN": {"bader_charge_without_and_with_the_hole_e": [-0.02, -1.1]}}, {"line": "C 1s", "atom": "C4", "which_is": "C bonded to H, O and C", "atoms_like_it_with_itself": 1, "bond_lengths_ang": {"H": [1.11], "O": [1.2], "C": [1.5]}, "binding_energy_eV": {"r²SCAN": 293.65, "HSE06": 293.78, "RPBE": 293.44, "PBEsol": 293.59}, "shifts": [{"from": "free CH4's C bonded to 4 H", "eV": {"r²SCAN": 2.81, "HSE06": 2.94, "RPBE": 2.6, "PBEsol": 2.75}, "initial-state_part_in_r²SCAN_eV": 3.09, "final-state_part_in_r²SCAN_eV": -0.28}], "that_shift_in_PySCF": {"eV": {"r²SCAN": 2.79, "CCSD(T)": 2.93}}, "in_r²SCAN": {"bader_charge_without_and_with_the_hole_e": [0.99, 0.01]}}, {"line": "O 1s", "atom": "O5", "which_is": "O bonded to C", "atoms_like_it_with_itself": 1, "bond_lengths_ang": {"C": [1.2]}, "binding_energy_eV": {"r²SCAN": 538.2, "HSE06": 538.2, "RPBE": 538.15, "PBEsol": 538.29}, "shifts": [{"from": "free H2O's O bonded to 2 H", "eV": {"r²SCAN": -1.7, "HSE06": -1.7, "RPBE": -1.75, "PBEsol": -1.61}, "initial-state_part_in_r²SCAN_eV": -0.13, "final-state_part_in_r²SCAN_eV": -1.57}], "that_shift_in_PySCF": {"eV": {"r²SCAN": -1.7, "CCSD(T)": -1.43}}, "in_r²SCAN": {"bader_charge_without_and_with_the_hole_e": [-1.14, -0.62]}}], "agreement_of_the_functionals": {"shifts_whose_sign_they_agree_on": 3, "shifts_whose_sign_they_disagree_on": 0, "other_shifts_within_0.1_eV_of_zero_in_one_or_more": 2, "their_mean_span": "0.16 eV, or 16% of the shifts' mean size"}, "structure": {"about": "In Å. The atoms with lines are numbered.", "atoms": ["C1 0.00 0.00 0.00", "C2 1.16 -0.87 0.46", "C3 2.36 -0.77 -0.47", "C4 3.53 -1.62 -0.07", "O5 3.57 -2.33 0.89", "H -0.85 -0.08 0.68", "H -0.34 -0.30 -0.99", "H 0.29 1.05 -0.05", "H 1.47 -0.58 1.47", "H 0.85 -1.91 0.53", "H 2.72 0.26 -0.56", "H 2.09 -1.06 -1.50", "H 4.41 -1.54 -0.75"]}, "run_times": ["a molecule's ground state and core hole in PySCF, in r²SCAN, 5 runs (13 atoms): 90 to 136 s each on 16 vCPUs (AMD EPYC, Intel Xeon).", "a molecule's ground state and core hole in PySCF, in CCSD(T), 5 runs (13 atoms): 433 to 593 s each on 16 vCPUs (AMD EPYC, Intel Xeon)."]}